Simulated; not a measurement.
{"formula": "KAgPu2Cl8", "space_group": "P2/m", "property": "band gap", "method": {"name": "HSE06, without phonons or spin–orbit coupling", "program": "dft", "known_error": "We have no test on such magnets, and in our tests on four magnetic dioxides of actinides HSE06 missed the measured gap by 0.3 eV on average."}, "notes": ["Spin–orbit coupling, which is left out, splits a partly filled f shell, and may change this gap markedly.", "Coordinates of k are in the reciprocal axes of the conventional cell.", "The remaining notes are on the crystal's structure and ground state.", "A partly filled 5f shell has several states in r²SCAN, and a calculation can end in one that is up to 0.1 eV per atom above the lowest, with another gap and another ranking of the magnetic orders.", "r²SCAN puts the filled 5f levels of plutonium too high and the empty ones too low, so the real gap may be much wider than r²SCAN's, as it was by 1.5 to 2 eV in our tests of three dioxides.", "r²SCAN+rVV10 can choose the wrong magnetic order, or give one to a crystal that really has none."], "caution": "The crystal's structure or ground state is in some doubt; see the notes after the results.", "structure": {"cell": {"a": 6.44, "b": 8.572, "c": 6.398, "beta": 93.37}, "sites": [["K", "1a", 0, 0, 0], ["Ag", "1b", 0, 0.5, 0], ["Pu", "2l", 0.5, 0.2569, 0.5], ["Cl", "2m", 0.2723, 0, 0.6232], ["Cl", "2n", 0.2663, 0.5, 0.6434], ["Cl", "4o", 0.2567, 0.2748, 0.1495]], "relaxed_in": "r²SCAN+rVV10", "starting_structure": "a calculated one from the Alexandria database"}, "values": {"band_gap_eV": 3.47, "gap_type": "indirect, but nearly direct", "valence_top_at": "zone-boundary point k = (0, 0, 0.5)", "conduction_bottom_at": "zone-boundary point k = (0.5, 0, 0)", "least_direct_gap_eV": 3.49, "least_direct_gap_at": "zone-boundary point k = (0.5, 0, 0)", "band_gap_with_spin_orbit_eV": null}, "ground_state": {"method": "r²SCAN+rVV10", "program": "dft", "energy_above_hull_meV_per_atom": 88, "band_gap_eV": 1.09, "band_gap_with_spin_orbit_eV": 0.9, "magnetic_order": "antiferromagnetic"}, "notes_on_the_results": {"notes": ["HSE06 with spin–orbit coupling isn't set up here for magnets. The change that the coupling makes in r²SCAN+rVV10 would leave a gap of 3.29 eV, but what it does to this partly filled shell there needn't hold in HSE06.", "The remaining notes are on the crystal's structure and ground state.", "The ground state's moments on plutonium are the spins alone, without the orbital moments that spin–orbit coupling brings. The real moments on plutonium, and their order, may be quite different, or they may vanish."]}, "run_times": {"this_property": ["HSE06 single point with band energies, 2 runs (12 atoms, 24 k-points, bands at 4 k-points, spin-polarised): 7.2 to 8.1 min each on 16 vCPUs (Intel Xeon).", "PBEsol+U single point, 2 runs (12 atoms, 8 k-points, spin-polarised): 14 to 25 s each on 4 vCPUs (Intel Xeon).", "PBEsol+U search for the lowest filling of the orbitals (12 atoms, 8 k-points, spin-polarised, light settings): 54 s on 4 vCPUs (Intel Xeon).", "Together these used 4.2 vCPU-hours."]}}